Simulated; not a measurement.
{"formula": "Y2ZnO4", "space_group": "C2/m", "property": "surface energy and band edges", "of": {"face": "(3 1 1)", "termination": "ZnO (out of Y2ZnO4), with Y2O3 (out of Y2ZnO4) at 0.72 Å and Y2ZnO4 at 2.29 Å beneath it as cut"}, "method": {"name": "r²SCAN on a slab, with HSE06 for the band edges that are marked so", "program": "dft", "known_error": "In our tests on ten faces, ionisation energies were on average 0.4 eV off in HSE06 and 0.8 in r²SCAN, and up to 1.1 and 1.7 too low (MgO), and seven faces' affinities 0.3 and 0.4 eV off on average, and up to 0.9 and 1.2; the surface energy is untested."}, "notes": ["The band edges are the crystal's own, and leave out the face's states in the gap.", "The cut isn't flat, but goes round some atoms.", "The cut breaks 16.1 Y–O (2.22 to 2.48 Å) and 6.9 Zn–O (2.28 Å) bonds per nm², for the two new faces together.", "The slab is bare and stoichiometric. A learned potential (PET-OMat) chose its cut and starting positions, from which r²SCAN relaxed it, with its middle held. A reconstruction may have been missed.", "The remaining notes are on the crystal's structure and ground state.", "The gap in r²SCAN is typically 20 to 30% too narrow, by our tests."], "structure": {"cell": {"a": 13.357, "b": 3.541, "c": 9.724, "beta": 121.08}, "sites": [["Y", "4i", 0.1132, 0, 0.4517], ["Y", "4i", 0.3433, 0, 0.1874], ["Zn", "4i", 0.349, 0, 0.7898], ["O", "4i", 0.0809, 0, 0.6544], ["O", "4i", 0.2548, 0, 0.3677], ["O", "4i", 0.298, 0, 0.9326], ["O", "4i", 0.4546, 0, 0.7211]], "relaxed_in": "r²SCAN", "starting_structure": "a guess, made by putting other elements into another crystal's structure, and relaxing or resizing it with learned potentials", "slab": {"atoms": 112, "thickness_A": 18.1, "surface_cell": {"a": 8.53, "b": 10.35, "gamma": 80.4}}}, "values": {"surface_energy_J_per_m2": 1.08, "ionisation_energy_eV": 5.93, "electron_affinity_eV": 2.4, "ionisation_energy_hse06_eV": 6.64, "electron_affinity_hse06_eV": 2.01, "gap_at_face_eV": 3.38, "filled_surface_states_above_valence_top_eV": 0.16, "tensile_surface_stress_averaged_over_directions_N_per_m": 0.9, "outer_atoms_move_out_from_slab_middle_A": {"Zn": -0.34, "O": -0.11}}, "ground_state": {"method": "r²SCAN", "program": "dft", "energy_above_hull_meV_per_atom": 63, "magnetic_order": "none"}, "notes_on_the_results": {"notes": ["Another cut of this face gives 1.0 J/m²."]}, "run_times": {"this_property": ["The learned potential PET-OMat, first guess at the structure, which DFT may not use (14 atoms): 14 s on 4 vCPUs (AMD EPYC).", "The learned potential PET-OMat, screening and relaxations of candidate slabs, 3 runs (at most 128 atoms): from 64 s (1 face) to 8.9 min (16 faces) on 16 vCPUs (AMD EPYC), summing to 11 min.", "r²SCAN relaxation in a fixed cell, 8 runs (cell with vacuum): from 12 s (28 atoms, 15 k-points, 5 steps) to 41 s (112 atoms, 4 k-points, 5 steps) on 16 vCPUs (AMD EPYC), summing to 3.5 min.", "r²SCAN single point, 7 runs: from 11 s (14 atoms, 54 k-points) to 32 s (28 atoms, 18 k-points, cell with vacuum) on 4 vCPUs (AMD EPYC), summing to 2.4 min.", "r²SCAN single point, 8 runs (cell with vacuum): from 16 s (42 atoms, 18 k-points) to 55 s (112 atoms, 6 k-points) on 16 vCPUs (AMD EPYC), summing to 4.0 min.", "r²SCAN single point with band energies, 4 runs (cell with vacuum): from 23 s (42 atoms, 18 k-points, bands at 23 k-points) to 1.9 min (112 atoms, 6 k-points, bands at 17 k-points) on 16 vCPUs (AMD EPYC), summing to 4.5 min.", "r²SCAN single point with band energies (14 atoms, 36 k-points, bands at 1 k-point): 7 s on 4 vCPUs (AMD EPYC).", "HSE06 single point with band energies (14 atoms, 36 k-points, bands at 2 k-points): 16 s on 16 vCPUs (AMD EPYC).", "HSE06 single point, 4 runs (cell with vacuum): from 29 s (28 atoms, 8 k-points) to 2.0 min (70 atoms, 4 k-points) on 16 vCPUs (AMD EPYC), summing to 4.9 min.", "Together these used 7.8 vCPU-hours.", "These runs were for 4 cuts of its faces together."]}}